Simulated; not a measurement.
{"formula": "CeOs4P12", "space_group": "Im-3", "property": "relaxed structure and ground state", "method": {"name": "PBE0", "program": "dft", "in_general": "The crystal is relaxed with density functional theory in a plane-wave PAW code, using PBE0, a hybrid functional with a quarter of exact exchange, with spin. DFT starts from a learned potential's guess (PET-MAD or PET-OMat) where that lies near the starting structure, and from the starting structure too where the guess goes far. A few collinear magnetic orders are tried wherever a moment survives, and the relaxation keeps the starting symmetry unless such an order lowers it. All this is at 0 K, for perfectly ordered crystals, without zero-point energy, spin–orbit coupling, a Hubbard U or long-range dispersion forces. Here r²SCAN relaxes each crystal first and searches its magnetic orders. PBE0 then relaxes it again on a coarser k-mesh, and its energy is corrected to the usual mesh by the change that r²SCAN shows between the two. In HSE06, where we tested it, that leaves an error of about 2 meV per atom in an insulator, and up to 20 in a metal. Where both functionals give a crystal no moments and a gap of over 0.15 eV, and r²SCAN shows that the coarser mesh displaces its structure, that is corrected in the same way.", "caveats": ["Elemental Ce has several states of the f electrons in PBE0, and we haven't checked that the lowest is found. So a formation energy is less sure than usual."]}, "notes": ["Ce's 4f electrons are in the valence. Functionals often place such levels poorly, and we haven't tested PBE0 on them.", "Elemental Ce has several states of the f electrons in PBE0, and we haven't checked that the lowest is found. So a formation energy is less sure than usual."], "values": {"volume_Å3_per_atom": 15.34, "density_g_per_cm3": 8.1, "formation_energy_eV_per_atom": -0.77, "band_gap_eV": 0.6, "least_direct_gap_eV": 0.85, "magnetic_order": "antiferromagnetic", "net_spin_moment_μB_per_formula_unit": 0.0, "largest_atomic_spin_moment_μB": 0.89}, "structure": {"cell": {"a": 8.05}, "sites": [["Ce", "2a", 0, 0, 0], ["Os", "8c", 0.25, 0.25, 0.25], ["P", "24g", 0, 0.143, 0.358]], "relaxed_in": "PBE0", "starting_structure": "a calculated one from the Materials Project", "before_relaxation": {"space_group": "Im-3", "cell": {"a": 8.084}, "sites": [["Ce", "2a", 0, 0, 0], ["Os", "8c", 0.25, 0.25, 0.25], ["P", "24g", 0, 0.143, 0.3555]]}}, "notes_on_the_results": {"notes": ["Relaxed CeOs₄P₁₂: space group Im-3, 17 atoms in the primitive cell, 15.34 Å³ per atom, 8.10 g/cm³", "Neighbours: Ce has 12 P at 3.10 Å and 8 Os at 3.49 Å. Os has 6 P at 2.36 Å and 2 Ce at 3.49 Å [OsP₆ octahedron, angles 82 to 98°]. P has 2 P at 2.29 and 2.30 Å, 2 Os at 2.36 Å and 1 Ce at 3.10 Å.", "Formation energy: −0.770 eV per atom, from double hcp Ce (space group P6_3/mmc, ferromagnetic in the lowest state that our search found in PBE0; PBE0 puts this form 16 meV per atom lower than fcc Ce), hcp Os (space group P6_3/mmc) and black P (space group Cmce; measured enthalpies usually start from red P or else from white P, which lies higher).", "Magnetism: antiferromagnetic, with no net moment. Spins are opposed in all of the Ce–Ce pairs at 6.97 Å and in none at 8.05 Å. The spins form alternating (100) layers, 4.0 Å apart. The moments within atomic spheres, whose radii are about 0.4 of each atom's shortest bond and so grow with it, are Ce ±0.89 μB. This order is the lowest that a search in r²SCAN found from four collinear starts. PBE0 didn't give both parallel and opposed spins in states that can be compared, so no energy between orders is given. In r²SCAN itself, the best order with opposed spins lies 19.2 meV per Ce below parallel spins.", "PBE0 began from r²SCAN's result, and ran on a coarser k-mesh. r²SCAN doesn't end in one state on that mesh and on the usual one, so it can't correct the energy for that mesh, which may leave it off by a few meV per atom.", "r²SCAN had relaxed the crystal to 15.57 Å³ per atom.", "Band gap (PBE0): 0.60 eV, indirect. The least direct gap is 0.85 eV. That is in the zone of the magnetic cell, which is twice as large as the crystal's primitive cell and folds its bands. On this structure r²SCAN's gap is 0.31 eV, and its least direct gap is 0.38 eV."]}, "run_times": {"this_calculation": ["r²SCAN single point, 11 runs: from 6 s (17 atoms, 32 k-points) to 57 s (34 atoms, 3×3×3 k-mesh, spin-polarised, light settings) on 4 vCPUs (AMD EPYC), summing to 4.4 min.", "r²SCAN single point, 5 runs (spin-polarised): from 23 s (34 atoms, 108 k-points) to 57 s (34 atoms, 5×5×5 k-mesh) on 16 vCPUs, summing to 2.9 min.", "r²SCAN relaxation, 2 runs: 17 s (17 atoms, 5×5×5 k-mesh, 5 steps) and 51 s (34 atoms, 32 k-points, spin-polarised, 4 steps) on 16 vCPUs (AMD EPYC).", "PBE0 single point, 4 runs: from 59 s (17 atoms, 32 k-points) to 18 min (34 atoms, 16 k-points, spin-polarised) on 16 vCPUs, summing to 38 min.", "PBE0 single point (34 atoms, 3×3×3 k-mesh, spin-polarised): 2.5 min on 32 vCPUs (AMD EPYC).", "PBEsol+U single point, 4 runs (34 atoms, spin-polarised): from 13 s (4 k-points) to 27 s (2×2×2 k-mesh) on 4 vCPUs (AMD EPYC), summing to 68 s.", "PBEsol+U search for the lowest filling of the orbitals, 2 runs (34 atoms, spin-polarised, light settings): 25 s (4 k-points) and 31 s (2×2×2 k-mesh) on 4 vCPUs (AMD EPYC).", "PBE0 relaxation, 2 runs (5 steps): 4.7 min (17 atoms, 32 k-points) and 21 min (34 atoms, 16 k-points, spin-polarised) on 16 vCPUs (Intel Xeon).", "r²SCAN single point with band energies, 2 runs (34 atoms, 5×5×5 k-mesh, spin-polarised): 29 s (bands at 19 k-points) and 31 s (bands at 32 k-points) on 16 vCPUs (AMD EPYC).", "PBE0 single point with band energies, 2 runs (34 atoms, 3×3×3 k-mesh, spin-polarised): 4.0 min (bands at 4 k-points) and 5.9 min (bands at 3 k-points) on 32 vCPUs (AMD EPYC).", "Together these used 25 vCPU-hours."]}}